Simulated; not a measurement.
{"formula": "C6H4N2S4", "space_group": "P2_1/c", "property": "relaxed structure and formation energy", "method": {"name": "r²SCAN+rVV10", "program": "dft", "known_error": "On molecular and organic crystals with hydrogen in our tests, none with a Hubbard U, it put 14 formation energies 0.1 eV per atom below their measured enthalpies, and made volumes 5% too small, on average. Its competing phases and elements may have used any of our builds. Put on one zero, their energies agreed within 0.13 meV per atom in nine of ten, but about one magnetic run in fifty ended in another state."}, "notes": ["The hull is built from a list of measured and predicted phases of these elements, in the same method. Most of those were relaxed by a learned potential and then loosely by DFT, which in a few left the potential's cell as it was.", "The formation energy leaves out zero-point energy, which matters with so much hydrogen.", "The cohesive energy is relative to free atoms, and not to free molecules.", "An organic compound can lie far above the hull and still keep, since its bonds change only over high barriers.", "The groups are judged by their atoms' distances, and leave out bonds to metals.", "A label such as C1 counts that element's sites, in the structure's order.", "The formation energy is relative to graphite, H₂ molecules, N₂ molecules and orthorhombic S₈.", "Our list of phases has no other structure of this formula, so none was compared.", "In a crystal of molecules, the gap in r²SCAN+rVV10 was typically 35 to 45% narrower than by G₀W₀ in our tests."], "structure": {"cell": {"a": 3.868, "b": 10.081, "c": 11.171, "beta": 101.03}, "sites": [["C", "4e", 0.0755, 0.1254, 0.138], ["C", "4e", 0.1268, 0.1242, 0.5991], ["C", "4e", 0.2851, 0.1723, 0.2385], ["H", "4e", 0.0056, 0.5228, 0.3748], ["H", "4e", 0.4048, 0.1146, 0.3175], ["N", "4e", 0.1051, 0.0048, 0.5568], ["S", "4e", 0.0845, 0.737, 0.4779], ["S", "4e", 0.3768, 0.1595, 0.7426]], "relaxed_in": "r²SCAN+rVV10", "before_relaxation": {"source": "a measured one from the Crystallography Open Database", "space_group": "P2_1/c", "cell": {"a": 3.966, "b": 10.122, "c": 11.485, "beta": 102.64}, "sites": [["C", "4e", 0.0556, 0.128, 0.1346], ["C", "4e", 0.1169, 0.1238, 0.597], ["C", "4e", 0.2602, 0.1727, 0.2334], ["H", "4e", 0.0064, 0.5393, 0.3732], ["H", "4e", 0.3467, 0.1168, 0.2972], ["N", "4e", 0.1052, 0.0048, 0.5577], ["S", "4e", 0.0951, 0.7397, 0.4807], ["S", "4e", 0.3608, 0.1608, 0.7393]]}}, "values": {"formation_energy_eV_per_atom": 0.207, "energy_above_hull_meV_per_atom": 351, "cohesive_energy_eV_per_atom": 4.64, "band_gap_eV": 2.2, "gap_is_direct": false, "least_direct_gap_eV": 2.22, "density_g_per_cm3": 1.8, "volume_Å3_per_atom": 13.36, "magnetic_order": "none", "covalent_groups_of_non_metals_per_formula_unit": {"C6H4N2S4": 1}, "dimensions_of_bonding": 0, "is_polar": false, "nearest_neighbours_Å": {"C–H": 1.08, "C–N": 1.29, "C–S": 1.73}, "neighbours": {"C1 and C3": "1 H at 1.08 Å, 1 C at 1.34 Å and 1 S at 1.73 to 1.74 Å (C–C–S 117 to 118°)", "C2": "1 N at 1.29 Å and 2 S at 1.74 and 1.76 Å", "H1 and H2": "1 C at 1.08 Å", "N": "1 C at 1.29 Å and 1 N at 1.37 Å (C–N–N 113°)", "S1 and S2": "2 C at 1.73 to 1.76 Å (95 to 96° apart)"}, "lowest_mixture_of_other_formulas": [{"formula": "(NH4)2S5", "space_group": "P2_1/c", "share_of_atoms": 0.469, "formation_energy_eV_per_atom": -0.3, "structure_is_from": "the Materials Project"}, {"formula": "C", "share_of_atoms": 0.375}, {"formula": "S", "share_of_atoms": 0.094}, {"formula": "N2", "space_group": "P4_2/mnm", "share_of_atoms": 0.062, "formation_energy_eV_per_atom": -0.047, "structure_is_from": "the Materials Project"}], "energy_above_that_mixture_meV_per_atom": 351}, "measured": ["Measured at 291 K: a = 3.966 Å, b = 10.122 Å, c = 11.485 Å and β = 102.64° (Li et al., Acta Crystallographica E, 2008; COD 2218663). The relaxed volume is 5.0% smaller. In the measured cell, the relaxed fractional coordinates put every atom but H within 0.11 Å of its measured place, and every H within 0.30 Å. A measured place of H is often rough, above all where it was found with X-rays, which hardly see H and put it too near the atom that it is bonded to.", "Measured: volume 14.06 Å³/atom (291 K, diffraction)."], "notes_on_the_results": {"notes": ["DFT reaches this structure both by itself and after a learned potential has taken the relaxation's first steps. No distortion of lower symmetry was looked for, except any that an order of spins or orbitals brings, so the crystal may be unstable against one.", "The strongest bonds, judged by their lengths, form separate C₆H₄N₂S₄ groups, and the shortest contact between those is H–N at 2.45 Å. Between atoms other than H it is C–N at 3.45 Å.", "The relaxed crystal is itself among the listed phases, and the Materials Project or the COD lists a sample in its space group.", "No moments survive from a start with parallel spins.", "The band gap is indirect, from Γ to a point near k = (0.12, 0, 0.39). The least direct gap lies at a point near k = (0.09, 0, −0.54). Here k is in the reciprocal axes of the conventional cell."]}, "run_times": {"relaxation_and_ground_state": ["The learned potential PET-MAD, first guess at the structure, which DFT may not use (32 atoms): 16 s on 4 vCPUs (Intel Xeon).", "r²SCAN+rVV10 single point, 2 runs (32 atoms, 24 k-points, spin-polarised): 8 to 9 s each on 16 vCPUs (AMD EPYC).", "r²SCAN+rVV10 relaxation, 3 runs (32 atoms): from 12 s (96 k-points, 2 steps) to 24 s (24 k-points, 14 steps) on 16 vCPUs (AMD EPYC), summing to 50 s.", "r²SCAN+rVV10 single point with band energies, 3 runs (32 atoms, 24 k-points): from 4 s (bands at 11 k-points) to 11 s (bands at 68 k-points) on 16 vCPUs (AMD EPYC), summing to 23 s.", "Together these used 25 vCPU-minutes."]}}